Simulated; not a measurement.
{"formula": "Li5AmO5", "space_group": "C2/m", "property": "electric field gradients and quadrupole couplings", "method": {"name": "r²SCAN", "program": "dft", "known_error": "In our tests on 74 crystals, none a known magnet or with a U, 83 quadrupole couplings lay typically 10% from the measured ones, but small ones can be far off, and in four salts with nearly degenerate d orbitals Fe's Mössbauer splittings were mostly 1.6 to 3 times too large."}, "notes": ["The gradients are for atoms at rest. Vzz is the tensor's principal value of largest size. A coupling is the size of eQVzz/h, for the isotope's tabulated quadrupole moment Q (Stone, IAEA, INDC(NDS)-0833, 2021). A site's number counts its element's sites in the structure's order.", "Spin–orbit coupling is left out, which can move the gradients at and beside Am. In our tests it moved some heavy elements' by next to nothing, and Bi's in Bi₂Se₃ by over half.", "The gradients are those of the magnetic state, whose order, uneven filling of the orbitals or slight distortion can give a site a gradient or an asymmetry that the structure's symmetry forbids. Where it makes a site's atoms differ, the largest is given. An NQR line leaves out the hyperfine field of that order, which would split it.", "The remaining notes are on the crystal's structure and ground state.", "Nearly all the compounds of Am from which the hull is built are copies of like elements' compounds, so a missing competing phase is likelier than usual.", "A partly filled 5f shell has several states in r²SCAN, and a calculation can end in one that is up to 0.1 eV per atom above the lowest, with another gap and another ranking of the magnetic orders. In our tests against measurement, r²SCAN bound trivalent americium too weakly, by about 0.8 eV for each Am atom, and tetravalent by 0.4. So it can make americium divalent where it really isn't.", "r²SCAN puts the filled 5f levels of americium too high and the empty ones too low, so the real gap may be much wider than r²SCAN's, as it was by 1.5 to 2 eV in our tests of three dioxides.", "r²SCAN can choose the wrong magnetic order, or give one to a crystal that really has none."], "caution": "Some of these results are doubtful; see the notes after them.", "structure": {"cell": {"a": 9.91, "b": 4.271, "c": 5.983, "beta": 110.55}, "sites": [["Li", "2a", 0, 0, 0], ["Li", "4i", 0.2871, 0, 0.1593], ["Li", "4i", 0.3119, 0, 0.6385], ["Am", "2c", 0, 0, 0.5], ["O", "2d", 0, 0.5, 0.5], ["O", "4i", 0.1491, 0, 0.3193], ["O", "4i", 0.1689, 0, 0.8247]], "relaxed_in": "r²SCAN", "starting_structure": "a guess, made by putting other elements into another crystal's structure, with its cell estimated from like compounds, by learned potentials and a fit to DFT's volumes"}, "values": {"sites": {"Li1": {"Vzz_1e21_V_per_m2": 0.42, "asymmetry": 0.9, "Vzz_axis": "along b", "isotope": "7Li", "quadrupole_coupling_size_MHz": 0.411, "highest_NQR_line_MHz": 0.232}, "Li2": {"Vzz_1e21_V_per_m2": 0.082, "asymmetry": 0.17, "Vzz_axis": "along a", "isotope": "7Li", "quadrupole_coupling_size_MHz": 0.079, "highest_NQR_line_MHz": 0.04}, "Li3": {"Vzz_1e21_V_per_m2": 0.095, "asymmetry": 0.36, "Vzz_axis": "at 17° to its shortest bond (to O)", "isotope": "7Li", "quadrupole_coupling_size_MHz": 0.092, "highest_NQR_line_MHz": 0.047}, "Am": {"Vzz_1e21_V_per_m2": null}, "O1": {"Vzz_1e21_V_per_m2": 3.88, "asymmetry": 0.22, "isotope": "17O", "quadrupole_coupling_size_MHz": 2.4, "highest_NQR_line_MHz": 0.713}, "O2": {"Vzz_1e21_V_per_m2": 2.11, "asymmetry": 0.8, "isotope": "17O", "quadrupole_coupling_size_MHz": 1.31, "highest_NQR_line_MHz": 0.357}, "O3": {"Vzz_1e21_V_per_m2": 2.96, "asymmetry": 0.06, "isotope": "17O", "quadrupole_coupling_size_MHz": 1.83, "highest_NQR_line_MHz": 0.55}}}, "ground_state": {"method": "r²SCAN", "program": "dft", "energy_above_hull_meV_per_atom": 11, "magnetic_order": "antiferromagnetic"}, "notes_on_the_results": {"notes": ["In 10²¹ V/m², Vzz comes out as −5.95 (asymmetry 0.68) at Am. That isn't given as a value, since the f shell may be partly filled, and this calculation can't be relied on for which of its orbitals are filled.", "Where the asymmetry is near 1, Vzz's sign and axis say little.", "The remaining notes are on the crystal's structure and ground state.", "The ground state's moments on americium are the spins alone, without the orbital moments that spin–orbit coupling brings. The real moments on americium, and their order, may be quite different, or they may vanish."]}, "run_times": {"this_property": ["r²SCAN single point with electric field gradients (22 atoms, 168 k-points, spin-polarised): 51 s on 16 vCPUs (Intel Xeon)."]}}